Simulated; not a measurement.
{"formula": "KNiTc2O8", "space_group": "C2/m", "property": "magnetocrystalline anisotropy and orbital moments", "method": {"name": "r²SCAN with spin–orbit coupling, by second variation with a local stand-in for r²SCAN's exchange–correlation kernel in the spins' response", "program": "dft", "known_error": "On 20 ferromagnetic metals in our tests, given their measured structures and orders, it had the measured easy direction for 15 and the anisotropy constant within a factor of two for 10, but another order can reverse its sign."}, "notes": ["These values belong to the calculated collinear order, which may well not be the real one, and another order would have others.", "The finest k-mesh has 1,568 points, with 112 empty bands and a smearing of 0.1 eV.", "The remaining notes are on the crystal's structure and ground state.", "r²SCAN+U can choose the wrong magnetic order, or give one to a crystal that really has none.", "With a U, an order of the d orbitals can distort a crystal far more than it really does."], "caution": "The crystal's structure or ground state is in some doubt; see the notes after the results.", "structure": {"cell": {"a": 8.738, "b": 5.716, "c": 7.72, "beta": 96.17}, "sites": [["K", "2a", 0, 0, 0], ["Ni", "2c", 0, 0, 0.5], ["Tc", "4i", 0.3802, 0, 0.7111], ["O", "4i", 0.229, 0, 0.5461], ["O", "4i", 0.3099, 0, 0.91], ["O", "8j", 0.0082, 0.2491, 0.3099]], "relaxed_in": "r²SCAN+U (U = 2.4 eV on Ni)", "starting_structure": "a calculated one from the Alexandria database"}, "values": {"anisotropy_constant_MJ_per_m3": null}, "ground_state": {"method": "r²SCAN+U", "program": "dft", "energy_above_hull_meV_per_atom": 65, "magnetic_order": "ferromagnetic", "kind_of_order_is_decided_in_this_method": false}, "notes_on_the_results": {"notes": ["None of the figures below is given as a value, since it is an oxide or a halide that comes out as a metal, which is often false and then spoils the anisotropy.", "Spin–orbit coupling is added to the collinear state by second variation. In r²SCAN the spin moments within atomic spheres are Ni 1.46, Tc −0.15 μB. This calculation leaves out the U, so its moments and gap differ from the ground state's. The net spin moment gives μ₀M = 0.06 T.", "The easiest direction comes out as [302]. Spins along b cost 0.292 meV per magnetic atom more, and along [−0.46 0 1], the hardest, 0.406. The barrier between the first two is K = 0.244 MJ/m³, to within about 0.016 from the k-points and their smearing.", "Orbital moments within atomic spheres, in second variation, with the spins along [302] and then along b, and positive where parallel to the atom's spin: Ni 0.077 and 0.077; Tc −0.016 and −0.008 μB.", "The remaining notes are on the crystal's structure and ground state.", "The crystal's relaxation moved far from the starting structure.", "The crystal's relaxation began in space group P-3m1 with 12 atoms in the primitive cell, and didn't keep that symmetry.", "The magnetic order is undecided, since the lowest states are too close to rank with confidence.", "The ground state's Fermi level lies about 0.3 eV above a gap of about 2.5 eV, with 1 electron between them for every 12 atoms.", "The crystal comes out as a metal with its U, which suits insulators: a U favours moments, and an order of charges or orbitals that would open a gap can be missed."]}, "run_times": {"this_property": ["r²SCAN single point with force-theorem magnetic anisotropy, 2 runs (12 atoms, 196 k-points, spin-polarised): 79 s and 4.0 min (1,568-point k-mesh for the non-self-consistent bands) on 16 vCPUs (Intel Xeon).", "pymatgen, Ewald sums of magnetic dipoles: 1 s on 4 vCPUs (AMD EPYC).", "Together these used 86 vCPU-minutes."]}}